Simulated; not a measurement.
{"title": "On β-ZrF₄(100), one Zr atom takes 1 OCH₃ in exchange for the surface's halide", "sort": "ligand exchange", "process": "A model of a step in thermal atomic layer etching. Materials and reagents are varied systematically, so this pair needn't be a known or workable etch.", "surface": "β-ZrF₄(100). The reacting atom is one of the top Zr atoms, chosen for its low coordination. It starts with 6 F as neighbours, of which 1 F is terminal.", "notation": "Each energy is that of its equation's right side less the left, so it's negative where energy is released. What isn't in square brackets is a gas.", "series": [{"series": "On fluorides and fluorinated surfaces, a metal atom takes 1 OCH₃ in exchange for the surface's halide", "what_changes": "the surface", "here": "β-ZrF₄(100)"}, {"series": "On surfaces of ZrF₄, a metal atom takes 1 OCH₃ in exchange for the surface's halide", "what_changes": "the face or the site", "here": "β-ZrF₄(100)"}, {"series": "On β-ZrF₄(100), one Zr atom takes 1 of an anionic ligand in exchange for the surface's halide", "what_changes": "the ligand", "here": "OCH₃"}, {"series": "On β-ZrF₄(100), one Zr atom takes one OCH₃ after another", "what_changes": "their number", "here": 1}], "method": {"slab": "The slab was cut from the crystal, at r²SCAN+rVV10's lattice, as a stoichiometric and nonpolar one whose ending the learned potential PET-MAD chose. Both its sides were relaxed in r²SCAN+rVV10 before its lowest atoms were held. For this record DFT relaxed all but the 54 held atoms of the slab's 160 (Zr₃₂F₁₂₈), in a periodic cell of 12.59 by 12.59 Å at 75° (1.54 nm²) that is 32.5 Å high.", "dft": "Plane-wave PAW DFT in our DFT code, with a cutoff of 570 eV (around which the plane waves fade out), the Γ point alone, Gaussian smearing of 0.02 eV and a dipole correction. Each gas is one molecule in a box, at the same cutoff. Structures were converged on r²SCAN+rVV10's own forces, to 0.03 eV/Å unless a doubt says otherwise, by our optimiser, in which a learned potential only chooses the next point. Each energy is then a single point with a search for lower electronic states, magnetic ones included. The values in HSE06-D3(BJ), rev-vdW-DF2, RPBE and ωB97M-V are such single points on r²SCAN+rVV10's structures, and not those methods' own minima or saddles. RPBE has no dispersion term, so can put a state that dispersion binds, as it does a large adsorbed molecule, far too high. VASP 6.6.1 repeated r²SCAN+rVV10's single points, with its own PAW datasets and a cutoff of 600 eV.", "search": "Each changed surface was searched with the potential PET-MAD-S 1.6, learned from r²SCAN without spin, with D3(BJ) added, in 144 to 480 relaxations from random starts, short hot dynamics, ligands placed anew and hops of anions. Only forms in which every ligand is whole and bonded to the reacting atom, and no other metal atom has moved by over 1.6 Å, were counted. Those counts include a deeper search, from new starts and with more moves of anions, for the surface without its Zr atom and 4 F. The vacancy was also searched without the limit on moves, which gained 0.1 eV at most. Molecules' shapes and spins were searched with the learned potential OrbMol-v2. DFT relaxed the lowest one or few of each, and its own lowest is given. A lower form may exist.", "crystal": "The bulk crystal is ZrF₄ in the space group C2/c, relaxed in r²SCAN+rVV10, with a 3×3×4 mesh of k-points."}, "known_errors": ["This sort missed our check against the temperatures at which chlorosilanes and TiCl₄ begin to etch fluoride powders, which tests only an order. Over 17 cases, the energy of an atom's whole removal from one flat face in r²SCAN+rVV10 put 28 of 38 like pairs (74%) in the measured order, where the mark was 75% and chance gives 50%. Those cases rest on seven slabs, and no other ligand or sort of surface was tested.", "A search with twice the effort and another seed led DFT to a form of one of the changed surfaces over 0.1 eV lower in 11 of 46 repeated cases (by up to 1.33 eV). Those repeats were made without any deeper search. On halides, slabs with 1.5 to 2.1 times the atoms changed 12 cases' energies by 0.076 eV on average (2.1% of their mean size), and by at most 0.22. VASP, on the same structures and where it found the same total moments, changed 26 cases' energies by 0.035 eV on average (1.3% of their mean size), and by at most 0.18. A finer k-mesh changed 24 cases' energies by 0.007 eV on average (0.2% of their mean size), and by at most 0.08.", "With two or more ligands on the atom, one search alone can miss a far lower form. ", "Molecules and crystals passed our check of the changes between like cases, against measured or tabulated enthalpies, which include the vibrations that these energies lack. r²SCAN+rVV10's mean errors, with their shares of the enthalpies' mean size, were 0.17 eV (5%) for 19 sublimations of halides, 0.10 eV (9%) for 13 gaseous dimers and adducts, 0.31 eV (33%) for 9 gas reactions that each exchange two to four F for Cl (half of it from InF₃ alone) and 0.33 eV (35%) for 4 reactions that form gaseous acetylacetonates. In the first two groups its values mostly lie above the enthalpies. On r²SCAN+rVV10's structures the four shares were 4, 8, 50 and 52% in HSE06-D3(BJ); 11, 10, 39 and 46% in rev-vdW-DF2; 43, 42, 41 and 53% in RPBE; 4, 5, 35 and 24% in ωB97M-V.", "Energies are electronic ones, extrapolated to no smearing, with no zero-point, thermal or entropy terms and no spin–orbit coupling. They hold for this slab and coverage, and the slab's size wasn't varied for this case.", "These are differences between minima. No barrier was calculated, nor any decomposition of the ligands, and each gas is the one written molecule, though some would condense or form larger ones."], "values": [{"quantity": "energy to take up the last ligand from its acid", "definition": "[the starting surface] + CH₃OH → [the surface with 1 OCH₃ on its Zr atom and 1 F fewer] + HF", "eV": {"r²SCAN+rVV10": -0.05, "HSE06-D3(BJ)": -0.1, "rev-vdW-DF2": -0.08, "RPBE": 0.14, "ωB97M-V": -0.06, "r²SCAN+rVV10 in VASP": -0.05}, "agreement": "The 4 methods with dispersion agree on the sign, and span 0.05 eV. RPBE, without dispersion, has the opposite sign to r²SCAN+rVV10."}, {"quantity": "energy for the atom to leave with its ligands", "definition": "[the surface with 1 OCH₃ on its Zr atom and 1 F fewer] → [the surface without its Zr atom and 4 F] + ZrF₃(OCH₃)", "eV": {"r²SCAN+rVV10": 3.87, "HSE06-D3(BJ)": 3.52, "rev-vdW-DF2": 2.98, "RPBE": 0.92, "ωB97M-V": 3.9, "r²SCAN+rVV10 in VASP": 3.86}, "agreement": "The 4 methods with dispersion agree on the sign, and span 0.92 eV, or 24% of r²SCAN+rVV10's value. RPBE, without dispersion, has the same sign as r²SCAN+rVV10."}, {"quantity": "energy for the atom to leave as its plain halide", "definition": "[the starting surface] → [the surface without its Zr atom and 4 F] + ZrF₄", "eV": {"r²SCAN+rVV10": 3.45, "HSE06-D3(BJ)": 3.1, "rev-vdW-DF2": 2.56, "RPBE": 0.65, "ωB97M-V": 3.49, "r²SCAN+rVV10 in VASP": 3.43}, "agreement": "The 4 methods with dispersion agree on the sign, and span 0.93 eV, or 27% of r²SCAN+rVV10's value. RPBE, without dispersion, has the same sign as r²SCAN+rVV10."}, {"quantity": "energy of the whole removal from this site", "definition": "[the starting surface] + CH₃OH → [the surface without its Zr atom and 4 F] + ZrF₃(OCH₃) + HF", "eV": {"r²SCAN+rVV10": 3.83, "HSE06-D3(BJ)": 3.42, "rev-vdW-DF2": 2.91, "RPBE": 1.07, "ωB97M-V": 3.84, "r²SCAN+rVV10 in VASP": 3.81}, "agreement": "The 4 methods with dispersion agree on the sign, and span 0.93 eV, or 24% of r²SCAN+rVV10's value. RPBE, without dispersion, has the same sign as r²SCAN+rVV10."}, {"quantity": "energy of the whole removal from the bulk crystal", "definition": "[one Zr atom's share of the bulk crystal] + CH₃OH → ZrF₃(OCH₃) + HF", "eV": {"r²SCAN+rVV10": 2.97, "HSE06-D3(BJ)": 2.61, "rev-vdW-DF2": 2.23, "RPBE": 0.79, "ωB97M-V": 2.97}, "agreement": "The 4 methods with dispersion agree on the sign, and span 0.74 eV, or 25% of r²SCAN+rVV10's value. RPBE, without dispersion, has the same sign as r²SCAN+rVV10."}, {"quantity": "energy to take up the last ligand from another reagent", "definition": "[the starting surface] + Si(CH₃)₃(OCH₃) → [the surface with 1 OCH₃ on its Zr atom and 1 F fewer] + SiF(CH₃)₃", "eV": {"r²SCAN+rVV10": -0.59, "HSE06-D3(BJ)": -0.61, "rev-vdW-DF2": -0.58, "RPBE": -0.47, "ωB97M-V": -0.58, "r²SCAN+rVV10 in VASP": -0.58}, "agreement": "The 4 methods with dispersion agree on the sign, and span 0.03 eV, or 5% of r²SCAN+rVV10's value. RPBE, without dispersion, has the same sign as r²SCAN+rVV10."}, {"quantity": "energy of the whole removal from this site by that reagent", "definition": "[the starting surface] + Si(CH₃)₃(OCH₃) → [the surface without its Zr atom and 4 F] + ZrF₃(OCH₃) + SiF(CH₃)₃", "eV": {"r²SCAN+rVV10": 3.28, "HSE06-D3(BJ)": 2.91, "rev-vdW-DF2": 2.4, "RPBE": 0.45, "ωB97M-V": 3.33, "r²SCAN+rVV10 in VASP": 3.28}, "agreement": "The 4 methods with dispersion agree on the sign, and span 0.93 eV, or 28% of r²SCAN+rVV10's value. RPBE, without dispersion, has the same sign as r²SCAN+rVV10."}], "states": {"about": "All of these are r²SCAN+rVV10's, unless a key names another method. An atom's number is its place in the cell, and a bonded neighbour is any atom within about 1.3 times the sum of the covalent radii. A slab's gap and edges are those of the whole thin slab at its k-points, surface states and underside included, so they aren't the material's own. Where a molecule has no bound empty level, its LUMO is a state of its box. The dipole is the whole cell's, and is positive where its positive end is on top. Numbers differ from state to state. Positions are those of the reacting atom, its ligands and their bonded neighbours, or of the atoms around a vacancy, with the vacuum along +z.", "each": [{"state": "the starting surface", "formula": "Zr₃₂F₁₂₈", "bonded_neighbours_Å": {"Zr25": "F143 1.87, F133 2.02, F110 2.03, F119 2.04, F124 2.05, F116 2.12"}, "bonds_that_tie_it_to_the_surface_Å": {"Zr25": [2.02, 2.03, 2.04, 2.05, 2.12]}, "bader_charges_e": {"Zr25": 2.88}, "gap_eV": {"r²SCAN+rVV10": 5.56, "HSE06-D3(BJ)": 7.06}, "band_edges_from_the_vacuum_eV": {"r²SCAN+rVV10": {"highest_filled": -10.82, "lowest_empty": -5.26}, "HSE06-D3(BJ)": {"highest_filled": -11.98, "lowest_empty": -4.92}}, "dipole_e_Å": 0.01, "positions_Å": "Zr25 15.18 11.83 17.91; F110 17.09 11.22 18.23; F116 15.98 12.85 16.23; F119 13.26 11.81 17.20; F124 15.23 10.32 16.52; F133 14.82 13.74 18.44; F143 14.66 11.03 19.52"}, {"state": "the surface with 1 OCH₃ on its Zr atom and 1 F fewer", "formula": "Zr₃₂CH₃OF₁₂₇", "other_starts_relaxed_by_dft_lie_higher_by_eV": [0.0, 0.26, 0.44], "bonded_neighbours_Å": {"Zr25": "O160 1.86, F133 2.04, F119 2.06, F110 2.06, F124 2.07, F116 2.15"}, "bonds_that_tie_it_to_the_surface_Å": {"Zr25": [2.04, 2.06, 2.06, 2.07, 2.15]}, "ligands'_bonds_to_metal_atoms_Å": ["OCH₃: O160–Zr25 1.86"], "rise_from_its_starting_place_Å": 0.01, "bader_charges_e": {"Zr25": 2.8, "O160": -1.16, "sum over the ligands": -0.48}, "gap_eV": {"r²SCAN+rVV10": 3.89, "HSE06-D3(BJ)": 5.06}, "band_edges_from_the_vacuum_eV": {"r²SCAN+rVV10": {"highest_filled": -8.65, "lowest_empty": -4.77}, "HSE06-D3(BJ)": {"highest_filled": -9.48, "lowest_empty": -4.43}}, "dipole_e_Å": 0.42, "positions_Å": "Zr25 15.16 11.81 17.92; F110 17.12 11.25 18.21; F116 15.99 12.87 16.23; F119 13.27 11.87 17.11; F124 15.25 10.32 16.48; F133 14.81 13.75 18.48; O160 14.58 10.82 19.38; C161 14.16 9.89 20.36; H162 14.43 10.27 21.35; H163 14.65 8.93 20.19; H164 13.08 9.78 20.30"}, {"state": "CH₃OH", "formula": "CH₄O", "bonded_neighbours_Å": {"H1": "O2 0.96"}, "bader_charges_e": {"H1": 0.56, "O2": -1.11}}, {"state": "HF", "formula": "HF", "bonded_neighbours_Å": {"H1": "F2 0.92"}, "bader_charges_e": {"H1": 0.72, "F2": -0.72}}, {"state": "the surface without its Zr atom and 4 F", "formula": "Zr₃₁F₁₂₄", "other_starts_relaxed_by_dft_lie_higher_by_eV": [0.0, 0.06, 0.11, 0.2], "bonded_neighbours_Å": {"F121": "Zr27 1.91", "F129": "Zr24 1.89", "F109": "Zr21 1.89", "Zr24": "F139 1.89, F129 1.89, F114 2.02, F115 2.12, F140 2.15, F120 2.17", "Zr21": "F109 1.89, F137 1.89, F138 2.05, F110 2.08, F112 2.13, F124 2.15", "Zr23": "F144 1.86, F111 2.04, F113 2.07, F116 2.07, F132 2.08, F123 2.09", "Zr26": "F89 2.03, F69 2.04, F120 2.05, F91 2.05, F67 2.09, F131 2.10, F128 2.11", "F116": "Zr23 2.07, Zr7 2.21"}, "gap_eV": {"r²SCAN+rVV10": 5.34, "HSE06-D3(BJ)": 6.87}, "dipole_e_Å": -0.05, "positions_Å": "Zr21 18.72 9.60 18.00; Zr23 11.12 11.19 16.97; Zr24 13.94 15.61 17.89; Zr26 16.74 14.57 15.05; F109 17.22 10.01 19.06; F116 12.07 10.85 15.17; F121 15.20 10.43 16.27; F129 13.27 13.93 18.42"}, {"state": "ZrF₃(OCH₃)", "formula": "ZrCH₃OF₃", "bonded_neighbours_Å": {"Zr1": "O5 1.90, F4 1.91, F3 1.91, F2 1.91"}, "bader_charges_e": {"Zr1": 2.71, "F2": -0.71, "F3": -0.7, "F4": -0.7, "O5": -1.23}, "homo_lumo_gap_eV": {"r²SCAN+rVV10": 6.63, "HSE06-D3(BJ)": 7.82}, "positions_Å": "Zr1 7.88 7.59 8.80; F2 6.96 6.05 8.13; F3 7.50 7.82 10.66; F4 9.77 7.37 8.55; O5 7.30 9.13 7.85; C6 6.89 10.28 7.16; H7 7.75 10.81 6.76; H8 6.34 10.94 7.83; H9 6.23 9.99 6.33"}, {"state": "ZrF₄", "formula": "ZrF₄", "bonded_neighbours_Å": {"Zr1": "F5 1.90, F3 1.90, F2 1.90, F4 1.90"}, "bader_charges_e": {"Zr1": 2.75, "F5": -0.69}}, {"state": "Si(CH₃)₃(OCH₃)", "formula": "SiC₄H₁₂O", "bonded_neighbours_Å": {"Si1": "O14 1.65, C6 1.86, C10 1.87, C2 1.87"}, "bader_charges_e": {"Si1": 3.05, "C10": -0.73, "O14": -1.42}}, {"state": "SiF(CH₃)₃", "formula": "SiC₃H₉F", "bonded_neighbours_Å": {"Si1": "F2 1.61, C11 1.86, C3 1.86, C7 1.86"}, "bader_charges_e": {"Si1": 3.06, "F2": -0.88, "C11": -0.75}}]}, "run_times": ["r²SCAN+rVV10 relaxation in our DFT code, with the learned potential PET-MAD choosing the steps, 15 runs (155 to 164 atoms): 52 to 516 s each on 16 vCPUs (AMD EPYC, Intel Xeon).", "r²SCAN+rVV10 single point in our DFT code, with a search for lower electronic states, 15 runs (155 to 164 atoms): 105 to 627 s each on 16 vCPUs (AMD EPYC, Intel Xeon).", "search for low forms with the learned potential PET-MAD and D3(BJ), 3 runs (155 to 164 atoms): 2,111 to 3,396 s each on 16 vCPUs (AMD EPYC, Intel Xeon).", "search for low forms with the learned potential PET-MAD and D3(BJ), 3 runs (155 to 160 atoms): 2,904 to 3,748 s each on 32 vCPUs (AMD EPYC).", "rev-vdW-DF2 single point in our DFT code, with a search for lower electronic states, 4 runs (155 to 164 atoms): 51 to 255 s each on 16 vCPUs (AMD EPYC, Intel Xeon).", "RPBE single point in our DFT code, with a search for lower electronic states, 4 runs (155 to 164 atoms): 42 to 96 s each on 16 vCPUs (AMD EPYC, Intel Xeon).", "HSE06-D3(BJ) single point in our DFT code, with a search for lower electronic states, 2 runs (155 to 160 atoms): 21 to 23 s each on one H200.", "ωB97M-V single point in our DFT code, with a search for lower electronic states (160 atoms): 59 s on one H200.", "HSE06-D3(BJ) single point in our DFT code, with a search for lower electronic states (164 atoms): 616 s on 16 vCPUs (AMD EPYC).", "a run of our DFT code that needed more memory (164 atoms): 951 s on 16 vCPUs (AMD EPYC).", "ωB97M-V single point in our DFT code, with a search for lower electronic states (164 atoms): 3,982 s on 32 vCPUs (Intel Xeon).", "search for a molecule's low forms with the learned potential OrbMol-v2, 6 runs (2 to 18 atoms): 9 to 34 s each on 8 vCPUs (AMD EPYC, Intel Xeon).", "r²SCAN+rVV10 relaxation of a molecule in our DFT code, with the learned potential OrbMol-v2 choosing the steps, 6 runs (2 to 18 atoms): 12 to 41 s each on 16 vCPUs (AMD EPYC, Intel Xeon).", "r²SCAN+rVV10 single point of a molecule in our DFT code, with a search for lower electronic states, 6 runs (2 to 18 atoms): 32 to 195 s each on 8 vCPUs (AMD EPYC, Intel Xeon).", "rev-vdW-DF2 single point of a molecule in our DFT code, with a search for lower electronic states, 6 runs (2 to 18 atoms): 18 to 96 s each on 8 vCPUs (AMD EPYC, Intel Xeon).", "RPBE single point of a molecule in our DFT code, with a search for lower electronic states, 6 runs (2 to 18 atoms): 9 to 71 s each on 8 vCPUs (AMD EPYC, Intel Xeon).", "HSE06-D3(BJ) single point of a molecule in our DFT code, with a search for lower electronic states, 3 runs (2 to 14 atoms): 19 to 38 s each on 8 vCPUs (AMD EPYC).", "ωB97M-V single point of a molecule in our DFT code, with a search for lower electronic states, 2 runs (2 to 6 atoms): 66 to 80 s each on 8 vCPUs (AMD EPYC).", "HSE06-D3(BJ) single point in our DFT code, with a search for lower electronic states (155 atoms): 22 s on one H100.", "ωB97M-V single point in our DFT code, with a search for lower electronic states, 2 runs (155 atoms): 62 to 63 s each on one H100.", "HSE06-D3(BJ) single point of a molecule in our DFT code, with a search for lower electronic states (9 atoms): 92 s on 16 vCPUs (Intel Xeon).", "ωB97M-V single point of a molecule in our DFT code, with a search for lower electronic states (9 atoms): 80 s on 16 vCPUs (AMD EPYC).", "HSE06-D3(BJ) single point of a molecule in our DFT code, with a search for lower electronic states, 2 runs (5 to 18 atoms): 10 to 12 s each on one H200.", "ωB97M-V single point of a molecule in our DFT code, with a search for lower electronic states, 3 runs (5 to 18 atoms): 14 to 20 s each on one H200.", "a run of our DFT code that needed more memory (14 atoms): 55 s on 8 vCPUs (AMD EPYC).", "r²SCAN+rVV10 single point of the bulk crystal in our DFT code, with a search for lower electronic states (30 atoms): 18 s on 16 vCPUs (AMD EPYC).", "rev-vdW-DF2 single point of the bulk crystal in our DFT code, with a search for lower electronic states (30 atoms): 11 s on 16 vCPUs (AMD EPYC).", "RPBE single point of the bulk crystal in our DFT code, with a search for lower electronic states (30 atoms): 10 s on 16 vCPUs (AMD EPYC).", "HSE06-D3(BJ) single point of the bulk crystal in our DFT code, with a search for lower electronic states (30 atoms): 23 s on one H200.", "ωB97M-V single point of the bulk crystal in our DFT code, with a search for lower electronic states (30 atoms): 36 s on one H200."]}